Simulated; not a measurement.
{"formula": "Tl3Sc3HfS8", "space_group": "R-3m", "property": "refractive index and optical absorption", "method": {"name": "r²SCAN by independent particles, moved to HSE06's gap, without excitons, local fields, phonons or spin–orbit coupling", "program": "dft", "known_error": "In our tests on 54 crystals with direct gaps over 1.2 eV, it missed the refractive index measured below the gap by 3% on average, while Abbe numbers were about a quarter too high, and absorption near the edge was often only half the measured."}, "notes": ["If p, d or f levels of Tl form a band edge, spin–orbit coupling mixes them, which can brighten a weak or forbidden transition, though not one that parity forbids, and can shrink the spread between polarisations.", "The onsets share the error of HSE06's gap. In our tests on 150 semiconductors to which it gave 1 to 4 eV, HSE06 missed the measured gap by 0.3 eV on average, and was up to about 1 eV too narrow in ionic ones.", "Coordinates of k are in the reciprocal axes of the conventional cell."], "caution": "Some of these results are doubtful; see the notes after them.", "structure": {"cell": {"a": 7.492, "c": 22.659}, "sites": [["Tl", "9d", 0.5, 0, 0.5], ["Sc", "9e", 0.5, 0, 0], ["Hf", "3a", 0, 0, 0], ["S", "6c", 0, 0, 0.271], ["S", "18h", 0.1644, 0.8356, 0.0626]], "relaxed_in": "r²SCAN", "starting_structure": "a calculated one from the Alexandria database"}, "values": {"refractive_index_at_long_wavelengths": 2.66, "electronic_permittivity": 7.09, "refractive_index_at_589_nm": 2.93, "refractive_index_at_589_nm_by_polarisation": {"across c": 2.91, "along c": 2.97}, "birefringence_at_long_wavelengths": 0.048, "birefringence_at_589_nm": 0.059, "abbe_number": null, "onset_of_direct_absorption_at_1_per_μm_eV": 2.63, "onset_above_band_gap_eV": 1.11, "onset_of_direct_absorption_at_10_per_μm_eV": 3.09, "direct_absorption_at_589_nm_per_μm": 0.05, "efficiency_of_an_ideal_solar_cell_0.5_μm_thick_by_direct_absorption_percent": 6.2}, "ground_state": {"method": "r²SCAN", "program": "dft", "energy_above_hull_meV_per_atom": 0, "magnetic_order": "none"}, "notes_on_the_results": {"notes": ["Every transition is moved up by 0.42 eV, which makes the least direct gap 1.58 eV, as in HSE06. The band gap in HSE06 is 1.52 eV, and without phonons nothing is absorbed between the two.", "The transition across r²SCAN's least direct gap, at the zone-boundary point k = (0, 0, 1.5), is forbidden or nearly so: its Kane energy 2|p|²/m is under 0.01 eV. The first transition at that point whose mean Kane energy is 1 eV or more lies 0.97 eV higher.", "Direct absorption that is under 1 per μm, but can still matter in a thick piece, begins at the least direct gap of 1.58 eV.", "Some polarisation reaches 1 per μm at 2.60 eV, and at 2.79 eV all of them do, a spread of 0.18 eV. By axis, it is first reached at 2.60 eV across c and 2.79 eV along c.", "Up to 9 eV, the mean ε₂, smoothed by 0.1 eV, has peaks of 9.7 at 3.8 eV and 11 at 5.5 eV.", "Light of 589 nm lies above the direct gap, so the index there is the real part of a complex one, which we haven't tested and which can change fast with the wavelength. The mean index rises by 0.2862 from 656 to 486 nm, for an Abbe number of 6.7, which doesn't count, since the crystal absorbs at or near those wavelengths.", "Sunlight (AM1.5G) offers 28.4 mA/cm² above the band gap of 1.52 eV, of which a film 500 nm thick on a mirror, with no reflection at its front, absorbs 5.7 by direct transitions. With only the radiative loss of a perfect absorber with that gap, a film's efficiency would be 6.2%.", "Spin–orbit coupling, which is left out, narrows the least direct gap by 0.09 eV, and may move the onsets by as much.", "The remaining notes are on the crystal's structure and ground state.", "Without spin–orbit coupling, a narrow gap in r²SCAN of a compound of Sb, Te, Hg or Tl can be too wide as well as too narrow."]}, "run_times": {"this_property": ["HSE06 single point (15 atoms, 50 k-points): 14 s on 16 vCPUs (AMD EPYC).", "r²SCAN single point with independent-particle optics (15 atoms, 4×4×4 k-mesh, 161 bands, k·p interpolation between the k-points): 2.2 min on 4 vCPUs (Intel Xeon).", "r²SCAN single point with independent-particle optics (15 atoms, 4×4×4 k-mesh, 1 k-point for the optics, 43 empty bands): 30 s on 4 vCPUs (Intel Xeon).", "Together these used 14 vCPU-minutes."]}}